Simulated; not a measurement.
{"material": "amorphous Ta₅₄Zr₃₉La₇ oxide", "family": "optical oxide films and glasses", "design": {"base": "Ta", "second": "La", "second_percent": 7, "third": "Zr", "third_percent": 39, "fourth": null, "fourth_percent": 0}, "nominal_atomic_percent": {"La": 2.16, "O": 69.09, "Ta": 16.69, "Zr": 12.06}, "method": "One cell of this glass, which learned potentials quenched from the melt and DFT then relaxed. One cell's values scatter about the glass's. Springs kept the hot anions from pairing. So fast a quench leaves more disorder than a real glass has, and the composition may really crystallise or unmix. VASP then calculated the cells in r²SCAN+rVV10 at one k-point, without spin. A cell counts as relaxed if no force is over 0.15 eV/Å. A learned potential proposes how the ions follow a strain or a field, and directions in which it slides are pinned. That can leave one cell's modulus a fifth too high. The moduli are Voigt's averages, an upper bound. Neighbours are counted within 1.32 times the cation's usual distance to its three nearest anions, and their means are over the cations. The mean bond length averages each kind of bond's median. The formation energy is from the elements' crystals and molecules, whose runs had their own cutoff and k-meshes, with no correction. The electrons' responses are plain r²SCAN's. The spectrum is of independent electrons on a finer mesh, with the empty bands raised by HSE06's shift. Tauc's line is fitted where α is 30,000 to 200,000 per cm, and no gap is given where it ends well below the cells' lowest transitions. The index is at 633 nm, from ε∞ in a finite field, with that spectrum's dispersion.", "check_against_measurements": {"summary": "Against measurements on dense films and bulk glasses of oxides and oxynitrides, this method's mean error, and its root-mean-square error in a change, were: density 1% low and 5% (45 cases); Young's modulus 18% low and 21% (29 cases); index 1% high and 3% (34 cases); dielectric constant κ 3% low and 37% (76 cases); Tauc gap 13% low and 23% (31 cases, and 1 with no value). Over amorphous materials of all sorts, they were 1% high and 2% for 50 bond lengths, and 1% high and 13% for 53 coordination numbers. No formation energy or thermal conductivity was compared.", "properties": {"density": {"bar": "met", "least_change_taken_as_resolved": "12%"}, "Young's modulus": {"bar": "missed, with an error in a change of 21% (23% among films), against a bar of 11% and 64% for predicting no change", "least_change_taken_as_resolved": "26%"}, "refractive index": {"bar": "missed, with an error in a change of 4.1% among films, against a bar of 3.5% and 19% for predicting no change", "least_change_taken_as_resolved": "7%"}, "dielectric constant κ": {"bar": "missed, with an error in a change of 37% (45% among films), against a bar of 15% and 90% for predicting no change", "least_change_taken_as_resolved": "57%"}, "Tauc gap": {"bar": "missed, with an error in a change of 23%, against a bar of 9% and 39% for predicting no change", "least_change_taken_as_resolved": "26%"}, "mean bond length": {"bar": "missed, with an error in a change of 2.7% among films, against a bar of 2% and 22% for predicting no change", "least_change_taken_as_resolved": "4%"}, "mean coordination number": {"bar": "missed, with an error in a change of 13% (15% among films), against a bar of 10% and 69% for predicting no change", "least_change_taken_as_resolved": "17%"}}}, "known_limit": "In the comparison with measurements, five of nine films with much La or Zr had a calculated κ of 1.6 to 1.8 times the measured one, though two of LaLuO₃ had a third too little. So a rise in κ that comes from adding either may not be real.", "atoms_in_the_cell": {"La": 2, "O": 67, "Ta": 16, "Zr": 12}, "density_g_per_cm3": 6.714, "youngs_modulus_gpa": 109.411, "mean_coordination": 6.133, "mean_bond_length_angstrom": 2.076, "formation_energy_ev_per_atom": -3.33, "static_dielectric_constant": 19.984, "refractive_index": 2.104, "tauc_gap_ev": 5.02, "bulk_modulus_gpa": 88.299, "shear_modulus_gpa": 42.293, "electronic_dielectric_constant": 4.267, "hse06_gap_between_levels_at_gamma_ev": 5.045, "failures": [], "structure_from_the_learned_potential": {"cubic_cell_side_angstrom": 10.991, "positions_angstrom": {"La": [[5.22, 9.441, 8.988], [8.576, 1.098, 3.996]], "O": [[0.874, 4.25, 4.883], [5.928, 8.373, 0.075], [2.73, 4.984, 6.668], [3.925, 7.184, 1.482], [9.745, 10.195, 5.092], [4.349, 4.045, 8.396], [1.426, 0.612, 0.357], [4.693, 6.786, 8.771], [5.535, 5.608, 0.036], [6.027, 0.618, 4.466], [7.315, 3.171, 8.013], [2.245, 3.892, 2.802], [4.061, 2.334, 4.185], [6.079, 8.353, 7.002], [7.384, 2.547, 5.424], [2.4, 2.74, 9.859], [3.09, 10.932, 9.071], [8.32, 7.852, 5.747], [9.829, 0.286, 2.209], [6.235, 2.965, 10.684], [1.566, 1.516, 2.638], [0.198, 3.536, 0.818], [4.849, 4.996, 3.003], [4.853, 1.522, 7.1], [10.111, 5.506, 2.651], [5.975, 0.674, 9.665], [3.423, 4.623, 0.705], [7.672, 9.329, 8.614], [1.222, 10.035, 3.538], [2.598, 6.595, 3.996], [6.395, 2.067, 2.22], [6.644, 7.394, 2.42], [7.362, 6.819, 9.402], [2.459, 5.527, 9.499], [8.592, 2.512, 0.642], [9.771, 8.119, 2.991], [0.685, 8.568, 5.506], [1.384, 6.366, 1.52], [4.032, 2.109, 1.379], [9.603, 7.932, 8.292], [8.615, 10.967, 10.533], [0.07, 6.87, 10.263], [9.494, 3.732, 6.009], [9.11, 5.588, 0.364], [3.762, 10.147, 1.293], [4.857, 9.318, 3.577], [0.012, 9.819, 9.464], [3.43, 7.432, 6.33], [3.095, 8.266, 10.186], [0.661, 9.153, 1.018], [9.491, 3.174, 3.215], [2.512, 0.546, 5.218], [10.542, 6.393, 5.153], [5.588, 4.094, 5.89], [0.101, 1.4, 4.881], [1.177, 10.684, 7.182], [6.271, 10.591, 1.619], [8.996, 5.661, 7.588], [0.981, 6.949, 7.606], [0.405, 4.383, 8.396], [5.486, 6.721, 4.94], [6.704, 5.856, 7.095], [8.902, 8.216, 0.277], [4.082, 10.08, 6.763], [2.295, 2.375, 7.073], [7.941, 5.222, 4.618], [7.2, 4.842, 1.935]], "Ta": [[10.67, 6.201, 8.597], [7.783, 7.455, 7.677], [9.479, 3.946, 1.36], [7.732, 4.283, 6.547], [3.793, 6.438, 10.38], [2.244, 3.874, 8.394], [9.194, 9.367, 9.798], [6.46, 5.895, 3.541], [10.065, 4.621, 4.433], [0.719, 10.614, 5.311], [5.473, 2.19, 5.445], [2.878, 0.509, 7.262], [2.834, 5.675, 2.412], [4.987, 8.818, 1.689], [0.581, 10.847, 1.977], [9.871, 8.242, 4.813]], "Zr": [[1.772, 9.832, 10.323], [5.378, 3.815, 1.286], [4.883, 0.721, 2.656], [2.098, 2.708, 0.904], [10.528, 7.112, 1.259], [4.633, 5.784, 6.959], [5.652, 2.564, 8.84], [1.894, 2.473, 4.403], [1.63, 6.462, 5.751], [7.258, 6.624, 0.365], [7.135, 1.081, 0.343], [4.788, 8.646, 5.512]]}}, "structure_relaxed_by_dft": {"cubic_cell_side_angstrom": 10.971, "positions_angstrom": {"La": [[5.194, 9.422, 8.964], [8.55, 1.095, 4.001]], "O": [[0.877, 4.26, 4.883], [5.902, 8.337, 0.061], [2.721, 4.993, 6.661], [3.923, 7.164, 1.483], [9.713, 10.186, 5.088], [4.353, 4.066, 8.351], [1.415, 0.622, 0.346], [4.691, 6.772, 8.761], [5.537, 5.585, 0.051], [6.016, 0.608, 4.477], [7.27, 3.161, 8.012], [2.239, 3.872, 2.805], [4.051, 2.322, 4.177], [6.035, 8.312, 6.991], [7.375, 2.539, 5.425], [2.479, 2.711, 9.807], [3.093, 10.912, 9.061], [8.278, 7.842, 5.732], [9.79, 0.288, 2.202], [6.236, 2.961, 10.677], [1.566, 1.506, 2.635], [0.227, 3.524, 0.799], [4.837, 4.997, 2.994], [4.827, 1.539, 7.095], [10.087, 5.501, 2.636], [5.958, 0.664, 9.661], [3.429, 4.599, 0.707], [7.654, 9.301, 8.581], [1.211, 10.008, 3.53], [2.594, 6.587, 3.987], [6.398, 2.047, 2.24], [6.614, 7.383, 2.418], [7.363, 6.792, 9.394], [2.459, 5.508, 9.496], [8.578, 2.512, 0.63], [9.74, 8.109, 2.98], [0.672, 8.559, 5.512], [1.395, 6.352, 1.5], [4.04, 2.092, 1.389], [9.588, 7.913, 8.269], [8.601, 10.933, 10.5], [0.082, 6.903, 10.244], [9.494, 3.711, 6.01], [9.116, 5.566, 0.327], [3.714, 10.131, 1.288], [4.835, 9.337, 3.554], [0.021, 9.809, 9.433], [3.409, 7.441, 6.316], [3.101, 8.247, 10.18], [0.659, 9.142, 1.019], [9.488, 3.167, 3.206], [2.512, 0.519, 5.204], [10.511, 6.392, 5.137], [5.585, 4.111, 5.826], [0.107, 1.412, 4.88], [1.157, 10.689, 7.182], [6.247, 10.555, 1.603], [8.98, 5.641, 7.567], [0.976, 6.929, 7.598], [0.403, 4.359, 8.411], [5.472, 6.735, 4.924], [6.69, 5.837, 7.089], [8.879, 8.204, 0.288], [4.078, 10.078, 6.751], [2.286, 2.387, 7.017], [7.944, 5.212, 4.63], [7.214, 4.827, 1.954]], "Ta": [[10.648, 6.182, 8.596], [7.757, 7.435, 7.655], [9.482, 3.939, 1.349], [7.726, 4.26, 6.547], [3.804, 6.418, 10.38], [2.251, 3.884, 8.366], [9.191, 9.33, 9.771], [6.457, 5.883, 3.545], [10.041, 4.612, 4.43], [0.713, 10.597, 5.308], [5.461, 2.198, 5.442], [2.867, 0.521, 7.255], [2.838, 5.646, 2.41], [4.967, 8.814, 1.669], [0.573, 10.845, 1.977], [9.838, 8.234, 4.804]], "Zr": [[1.778, 9.807, 10.309], [5.388, 3.792, 1.308], [4.866, 0.704, 2.68], [2.115, 2.681, 0.878], [10.53, 7.113, 1.262], [4.631, 5.807, 6.941], [5.608, 2.559, 8.854], [1.885, 2.478, 4.412], [1.617, 6.465, 5.735], [7.261, 6.609, 0.367], [7.135, 1.064, 0.342], [4.766, 8.655, 5.486]]}}, "run_times": ["melt and quench on the learned potential PET-MAD-S 1.6 (with VASP's single points, to correct its pressure), 6 runs (97 to 104 atoms): 3,620 to 7,346 s each on 4 vCPUs (AMD EPYC, Intel Xeon).", "r²SCAN+rVV10 relaxation in VASP, 6 runs (97 to 104 atoms): 539 to 1,225 s each on 16 vCPUs (AMD EPYC, Intel Xeon).", "r²SCAN response to a field in VASP, 4 runs (97 to 104 atoms): 3,017 to 4,122 s each on 16 vCPUs (AMD EPYC).", "r²SCAN+rVV10 force constants in VASP, 4 runs (97 to 104 atoms): 745 to 886 s each on 16 vCPUs (AMD EPYC).", "r²SCAN+rVV10 elastic constants in VASP, 6 runs (97 to 104 atoms): 833 to 2,608 s each on 16 vCPUs (AMD EPYC, Intel Xeon).", "HSE06 levels in VASP, 4 runs (97 to 104 atoms): 352 to 576 s each on 16 vCPUs (AMD EPYC, Intel Xeon).", "r²SCAN optical spectrum in VASP, 4 runs (97 to 104 atoms): 908 to 1,410 s each on 16 vCPUs (AMD EPYC).", "r²SCAN response to a field in VASP (again, by damped steps, as the Born charges had missed their sum rule) (97 atoms): 2,423 s on 16 vCPUs (Intel Xeon)."]}